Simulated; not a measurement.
{"material": "amorphous Ca₀.₆La₀.₄O₁.₂ on 4H-SiC", "family": "amorphous insulators on GaN and silicon carbide", "design": {"channel": "4H-SiC", "host": "Ca", "guest": "La", "share": 0.4, "nitrogen": 0}, "what": "one periodic stack of amorphous Ca₀.₆La₀.₄O₁.₂ and 4H-SiC(0001), with two interfaces", "formula": "Ca27La18C120H24O66Si120", "method": "Quenched from the melt with the learned potential PET-MAD, and partly relaxed in r²SCAN with the channel's inner planes held. The barriers use this stack's line-up, HSE06 edges for the channel, and dielectric-dependent PBE0 edges for the vibrating glass. The channel is two mirrored halves, whose backs are capped with hydrogen and face each other across a gap.", "check_against_measurements": {"summary": "Barriers for holes were compared with 18 photoemission values from three groups, mostly of simple oxides on GaN. A change of insulator within one group's values was 0.63 eV off, against 1.03 eV for predicting no change, but among the metal oxides alone it was hardly better than predicting no change. Barriers for electrons failed the same check (1.6 eV off, no better than no change), and oxynitrides, the interface's own dipole and the other properties are unchecked.", "properties": {"barrier for holes": {"bar": "missed, with an error in a change of 0.63 eV, where 0.5 was allowed and predicting no change gives 1.03", "least_change_taken_as_resolved": "0.65 eV"}}, "failed": {"barrier for electrons": "an error in a change of 1.63 eV, against a bar of 0.50 and 1.60 for predicting no change"}}, "known_limit": "Against 12 measured cases on GaN and SiC, ten of this method's conduction edges were within about 0.8 eV, as often high as low. MgO's was about 3 eV too low, and that of an oxide of Al and Ti 1.5 eV too high. So a change in the barrier for electrons between insulators was no better than predicting none.", "caveats": ["By our own rule, a cell is partly crystallised if its cations' strongest Bragg peak is over half a perfect crystal's. Glassy ones have 0.15 to 0.4 of it, and some lie between.", "The hybrid's gaps of these glasses can miss those of real films by about 2 eV either way. Silica's is 9.9 eV against a measured 8.9 (Afanas'ev and Stesmans, 2000), and MgO's barriers on GaN are 2.3 eV for holes and 0.1 for electrons, against a measured 1.2 and 2.8 (Supardan and colleagues, 2019)."], "quench_ps": 13.8, "partly_crystallised": false, "strongest_bragg_peak_of_the_cations": 0.276, "barriers_ev": {"electrons": -0.139, "holes": 1.685}, "r2scan_gap_at_one_k_point_ev": 1.807, "largest_force_left_ev_angstrom": 0.411, "structure_from_learned_potential": {"lattice_angstrom": [[9.228, 5.328, 0.0], [-9.228, 5.328, 0.0], [0.0, 0.0, 51.991]], "sites_fractional": [["Si", 0.0027, 0.4993, 0.5237], ["Si", 0.1661, 0.8304, 0.5276], ["Si", 0.9974, 0.0001, 0.5287], ["Si", 0.1723, 0.3352, 0.5274], ["Si", 0.3339, 0.6671, 0.5273], ["Si", 0.3249, 0.1567, 0.5272], ["Si", 0.5022, 0.5004, 0.5287], ["Si", 0.667, 0.8355, 0.5284], ["Si", 0.5063, 0.0051, 0.5262], ["Si", 0.6691, 0.3327, 0.5288], ["Si", 0.8368, 0.6681, 0.5295], ["Si", 0.8397, 0.1714, 0.5272], ["C", 0.1686, 0.6674, 0.5142], ["C", 0.3336, 0.9963, 0.5147], ["C", 0.1644, 0.1652, 0.5149], ["C", 0.3377, 0.5022, 0.5152], ["C", 0.5006, 0.8341, 0.5151], ["C", 0.4986, 0.33, 0.5167], ["C", 0.6693, 0.6669, 0.5163], ["C", 0.833, 0.001, 0.5153], ["C", 0.6723, 0.1712, 0.5147], ["C", 0.8332, 0.5006, 0.5156], ["C", 0.0005, 0.8336, 0.5159], ["C", 0.0056, 0.3346, 0.5141], ["Si", 0.167, 0.6669, 0.4783], ["Si", 0.333, 0.9992, 0.4787], ["Si", 0.1659, 0.1661, 0.4789], ["Si", 0.3346, 0.5004, 0.479], ["Si", 0.5002, 0.8333, 0.4789], ["Si", 0.4997, 0.3327, 0.4796], ["Si", 0.6673, 0.6668, 0.4796], ["Si", 0.8331, 0.9999, 0.4792], ["Si", 0.6677, 0.1677, 0.4787], ["Si", 0.833, 0.5002, 0.4789], ["Si", 0.9996, 0.8334, 0.4794], ["Si", 0.001, 0.3334, 0.4783], ["C", 0.1667, 0.5, 0.4667], ["C", 0.3333, 0.8333, 0.4667], ["C", 0.1667, 1.0, 0.4667], ["C", 0.3333, 0.3333, 0.4667], ["C", 0.5, 0.6667, 0.4667], ["C", 0.5, 0.1667, 0.4667], ["C", 0.6667, 0.5, 0.4667], ["C", 0.8333, 0.8333, 0.4667], ["C", 0.6667, 1.0, 0.4667], ["C", 0.8333, 0.3333, 0.4667], ["C", 0.0, 0.6667, 0.4667], ["C", 0.0, 0.1667, 0.4667], ["Si", 0.1667, 0.5, 0.4302], ["Si", 0.3333, 0.8333, 0.4302], ["Si", 0.1667, 1.0, 0.4302], ["Si", 0.3333, 0.3333, 0.4302], ["Si", 0.5, 0.6667, 0.4302], ["Si", 0.5, 0.1667, 0.4302], ["Si", 0.6667, 0.5, 0.4302], ["Si", 0.8333, 0.8333, 0.4302], ["Si", 0.6667, 1.0, 0.4302], ["Si", 0.8333, 0.3333, 0.4302], ["Si", 0.0, 0.6667, 0.4302], ["Si", 0.0, 0.1667, 0.4302], ["C", 0.1667, 0.6667, 0.4181], ["C", 0.3333, 0.0, 0.4181], ["C", 0.1667, 0.1667, 0.4181], ["C", 0.3333, 0.5, 0.4181], ["C", 0.5, 0.8333, 0.4181], ["C", 0.5, 0.3333, 0.4181], ["C", 0.6667, 0.6667, 0.4181], ["C", 0.8333, 0.0, 0.4181], ["C", 0.6667, 0.1667, 0.4181], ["C", 0.8333, 0.5, 0.4181], ["C", 0.0, 0.8333, 0.4181], ["C", 0.0, 0.3333, 0.4181], ["Si", 0.1667, 0.6667, 0.3818], ["Si", 0.3333, 0.0, 0.3818], ["Si", 0.1667, 0.1667, 0.3818], ["Si", 0.3333, 0.5, 0.3818], ["Si", 0.5, 0.8333, 0.3818], ["Si", 0.5, 0.3333, 0.3818], ["Si", 0.6667, 0.6667, 0.3818], ["Si", 0.8333, 0.0, 0.3818], ["Si", 0.6667, 0.1667, 0.3818], ["Si", 0.8333, 0.5, 0.3818], ["Si", 0.0, 0.8333, 0.3818], ["Si", 0.0, 0.3333, 0.3818], ["C", 1.0, 0.5, 0.3698], ["C", 0.1667, 0.8333, 0.3698], ["C", 0.0, 0.0, 0.3698], ["C", 0.1667, 0.3333, 0.3698], ["C", 0.3333, 0.6667, 0.3698], ["C", 0.3333, 0.1667, 0.3698], ["C", 0.5, 0.5, 0.3698], ["C", 0.6667, 0.8333, 0.3698], ["C", 0.5, 1.0, 0.3698], ["C", 0.6667, 0.3333, 0.3698], ["C", 0.8333, 0.6667, 0.3698], ["C", 0.8333, 0.1667, 0.3698], ["Si", 1.0, 0.5, 0.3334], ["Si", 0.1667, 0.8333, 0.3334], ["Si", 0.0, 0.0, 0.3334], ["Si", 0.1667, 0.3333, 0.3334], ["Si", 0.3333, 0.6667, 0.3334], ["Si", 0.3333, 0.1667, 0.3334], ["Si", 0.5, 0.5, 0.3334], ["Si", 0.6667, 0.8333, 0.3334], ["Si", 0.5, 1.0, 0.3334], ["Si", 0.6667, 0.3333, 0.3334], ["Si", 0.8333, 0.6667, 0.3334], ["Si", 0.8333, 0.1667, 0.3334], ["C", 0.1667, 0.6667, 0.3213], ["C", 0.3333, 0.0, 0.3213], ["C", 0.1667, 0.1667, 0.3213], ["C", 0.3333, 0.5, 0.3213], ["C", 0.5, 0.8333, 0.3213], ["C", 0.5, 0.3333, 0.3213], ["C", 0.6667, 0.6667, 0.3213], ["C", 0.8333, 0.0, 0.3213], ["C", 0.6667, 0.1667, 0.3213], ["C", 0.8333, 0.5, 0.3213], ["C", 0.0, 0.8333, 0.3213], ["C", 0.0, 0.3333, 0.3213], ["H", 0.1667, 0.6667, 0.3007], ["H", 0.3333, 0.0, 0.3007], ["H", 0.1667, 0.1667, 0.3007], ["H", 0.3333, 0.5, 0.3007], ["H", 0.5, 0.8333, 0.3007], ["H", 0.5, 0.3333, 0.3007], ["H", 0.6667, 0.6667, 0.3007], ["H", 0.8333, 0.0, 0.3007], ["H", 0.6667, 0.1667, 0.3007], ["H", 0.8333, 0.5, 0.3007], ["H", 0.0, 0.8333, 0.3007], ["H", 0.0, 0.3333, 0.3007], ["Si", 0.9964, 0.5036, 0.9993], ["Si", 0.1723, 0.8321, 0.999], ["Si", 0.0027, 0.9982, 0.9988], ["Si", 0.1704, 0.333, 0.9983], ["Si", 0.3304, 0.6646, 0.9994], ["Si", 0.3345, 0.1631, 0.9979], ["Si", 0.4994, 0.503, 0.9994], ["Si", 0.6742, 0.8397, 0.9983], ["Si", 0.5068, 0.0032, 0.9981], ["Si", 0.6624, 0.338, 0.0001], ["Si", 0.832, 0.6661, 0.0094], ["Si", 0.8394, 0.1708, 0.999], ["C", 0.1654, 0.6658, 0.0122], ["C", 0.3369, 0.9993, 0.0112], ["C", 0.1679, 0.1648, 0.011], ["C", 0.3333, 0.5002, 0.0121], ["C", 0.5031, 0.8337, 0.0106], ["C", 0.496, 0.3339, 0.0119], ["C", 0.6664, 0.6699, 0.0122], ["C", 0.8377, 0.0028, 0.0116], ["C", 0.6705, 0.1712, 0.0111], ["C", 0.8312, 0.4985, 0.0135], ["C", 0.0031, 0.8323, 0.0122], ["C", 0.0038, 0.3379, 0.0109], ["Si", 0.167, 0.6665, 0.0482], ["Si", 0.3346, 1.0, 0.0477], ["Si", 0.1671, 0.1669, 0.0476], ["Si", 0.3326, 0.4993, 0.0481], ["Si", 0.5006, 0.8339, 0.0476], ["Si", 0.498, 0.3325, 0.0481], ["Si", 0.6652, 0.6673, 0.0492], ["Si", 0.8341, 0.0012, 0.048], ["Si", 0.6669, 0.1669, 0.0478], ["Si", 0.8331, 0.4985, 0.0497], ["Si", 0.0019, 0.8344, 0.0492], ["Si", 0.0013, 0.3343, 0.0477], ["C", 0.1667, 0.5, 0.0604], ["C", 0.3333, 0.8333, 0.0604], ["C", 0.1667, 1.0, 0.0604], ["C", 0.3333, 0.3333, 0.0604], ["C", 0.5, 0.6667, 0.0604], ["C", 0.5, 0.1667, 0.0604], ["C", 0.6667, 0.5, 0.0604], ["C", 0.8333, 0.8333, 0.0604], ["C", 0.6667, 1.0, 0.0604], ["C", 0.8333, 0.3333, 0.0604], ["C", 0.0, 0.6667, 0.0604], ["C", 0.0, 0.1667, 0.0604], ["Si", 0.1667, 0.5, 0.0969], ["Si", 0.3333, 0.8333, 0.0969], ["Si", 0.1667, 1.0, 0.0969], ["Si", 0.3333, 0.3333, 0.0969], ["Si", 0.5, 0.6667, 0.0969], ["Si", 0.5, 0.1667, 0.0969], ["Si", 0.6667, 0.5, 0.0969], ["Si", 0.8333, 0.8333, 0.0969], ["Si", 0.6667, 1.0, 0.0969], ["Si", 0.8333, 0.3333, 0.0969], ["Si", 0.0, 0.6667, 0.0969], ["Si", 0.0, 0.1667, 0.0969], ["C", 0.1667, 0.6667, 0.109], ["C", 0.3333, 0.0, 0.109], ["C", 0.1667, 0.1667, 0.109], ["C", 0.3333, 0.5, 0.109], ["C", 0.5, 0.8333, 0.109], ["C", 0.5, 0.3333, 0.109], ["C", 0.6667, 0.6667, 0.109], ["C", 0.8333, 0.0, 0.109], ["C", 0.6667, 0.1667, 0.109], ["C", 0.8333, 0.5, 0.109], ["C", 0.0, 0.8333, 0.109], ["C", 0.0, 0.3333, 0.109], ["Si", 0.1667, 0.6667, 0.1453], ["Si", 0.3333, 0.0, 0.1453], ["Si", 0.1667, 0.1667, 0.1453], ["Si", 0.3333, 0.5, 0.1453], ["Si", 0.5, 0.8333, 0.1453], ["Si", 0.5, 0.3333, 0.1453], ["Si", 0.6667, 0.6667, 0.1453], ["Si", 0.8333, 0.0, 0.1453], ["Si", 0.6667, 0.1667, 0.1453], ["Si", 0.8333, 0.5, 0.1453], ["Si", 0.0, 0.8333, 0.1453], ["Si", 0.0, 0.3333, 0.1453], ["C", 1.0, 0.5, 0.1573], ["C", 0.1667, 0.8333, 0.1573], ["C", 0.0, 0.0, 0.1573], ["C", 0.1667, 0.3333, 0.1573], ["C", 0.3333, 0.6667, 0.1573], ["C", 0.3333, 0.1667, 0.1573], ["C", 0.5, 0.5, 0.1573], ["C", 0.6667, 0.8333, 0.1573], ["C", 0.5, 1.0, 0.1573], ["C", 0.6667, 0.3333, 0.1573], ["C", 0.8333, 0.6667, 0.1573], ["C", 0.8333, 0.1667, 0.1573], ["Si", 1.0, 0.5, 0.1937], ["Si", 0.1667, 0.8333, 0.1937], ["Si", 0.0, 0.0, 0.1937], ["Si", 0.1667, 0.3333, 0.1937], ["Si", 0.3333, 0.6667, 0.1937], ["Si", 0.3333, 0.1667, 0.1937], ["Si", 0.5, 0.5, 0.1937], ["Si", 0.6667, 0.8333, 0.1937], ["Si", 0.5, 1.0, 0.1937], ["Si", 0.6667, 0.3333, 0.1937], ["Si", 0.8333, 0.6667, 0.1937], ["Si", 0.8333, 0.1667, 0.1937], ["C", 0.1667, 0.6667, 0.2058], ["C", 0.3333, 0.0, 0.2058], ["C", 0.1667, 0.1667, 0.2058], ["C", 0.3333, 0.5, 0.2058], ["C", 0.5, 0.8333, 0.2058], ["C", 0.5, 0.3333, 0.2058], ["C", 0.6667, 0.6667, 0.2058], ["C", 0.8333, 0.0, 0.2058], ["C", 0.6667, 0.1667, 0.2058], ["C", 0.8333, 0.5, 0.2058], ["C", 0.0, 0.8333, 0.2058], ["C", 0.0, 0.3333, 0.2058], ["H", 0.1667, 0.6667, 0.2264], ["H", 0.3333, 0.0, 0.2264], ["H", 0.1667, 0.1667, 0.2264], ["H", 0.3333, 0.5, 0.2264], ["H", 0.5, 0.8333, 0.2264], ["H", 0.5, 0.3333, 0.2264], ["H", 0.6667, 0.6667, 0.2264], ["H", 0.8333, 0.0, 0.2264], ["H", 0.6667, 0.1667, 0.2264], ["H", 0.8333, 0.5, 0.2264], ["H", 0.0, 0.8333, 0.2264], ["H", 0.0, 0.3333, 0.2264], ["La", 0.5908, 0.9887, 0.8827], ["Ca", 0.0209, 0.1866, 0.5864], ["O", 0.6767, 0.3362, 0.5603], ["O", 0.3401, 0.1569, 0.9666], ["O", 0.691, 0.8426, 0.9671], ["O", 0.0063, 0.5399, 0.851], ["O", 0.1702, 0.7767, 0.7114], ["O", 0.3216, 0.6669, 0.5585], ["La", 0.242, 0.8363, 0.7526], ["La", 0.3013, 0.9966, 0.6828], ["O", 0.8477, 0.2789, 0.7138], ["Ca", 0.394, 0.2022, 0.7421], ["O", 0.7995, 0.5742, 0.809], ["Ca", 0.3246, 0.5083, 0.5858], ["O", 0.9716, 0.8841, 0.8166], ["O", 0.4023, 0.8542, 0.6673], ["Ca", 0.3709, 0.3454, 0.9442], ["O", 0.5075, 0.1083, 0.6109], ["O", 0.8786, 0.0059, 0.7188], ["La", 0.0694, 0.2329, 0.7143], ["O", 0.5071, 0.5253, 0.9686], ["La", 0.3348, 0.5977, 0.8835], ["Ca", 0.6108, 0.3196, 0.6412], ["La", 0.5938, 0.3376, 0.8815], ["O", 0.7888, 0.1013, 0.9074], ["O", 0.2682, 0.0369, 0.7728], ["O", 0.5215, 0.0139, 0.9667], ["Ca", 0.7555, 0.7207, 0.832], ["O", 0.1616, 0.8129, 0.5588], ["O", 0.4987, 0.0696, 0.7237], ["Ca", 0.8727, 0.0169, 0.9416], ["O", 0.9991, 0.9702, 0.9682], ["O", 0.4351, 0.2473, 0.6713], ["O", 0.1802, 0.334, 0.9668], ["O", 0.0601, 0.2197, 0.6675], ["O", 0.8235, 0.428, 0.6168], ["O", 0.1503, 0.5028, 0.7304], ["O", 0.5925, 0.7866, 0.8652], ["La", 0.7116, 0.2386, 0.9412], ["La", 0.6797, 0.7019, 0.591], ["Ca", 0.3424, 0.9731, 0.9415], ["O", 0.8435, 0.6629, 0.5611], ["O", 0.4154, 0.7941, 0.9093], ["La", 0.0423, 0.0013, 0.7774], ["O", 0.0512, 0.8802, 0.6694], ["Ca", 0.9925, 0.8733, 0.7125], ["O", 0.3005, 0.1268, 0.558], ["O", 0.3147, 0.6569, 0.9683], ["O", 0.7138, 0.8772, 0.6632], ["O", 0.8669, 0.3667, 0.7815], ["Ca", 0.3132, 0.6631, 0.7004], ["Ca", 0.4973, 0.7053, 0.9446], ["O", 0.8625, 0.1954, 0.5578], ["Ca", 0.0855, 0.922, 0.5886], ["Ca", 0.946, 0.664, 0.6464], ["O", 0.1586, 0.1286, 0.6149], ["Ca", 0.981, 0.5317, 0.7058], ["O", 0.6412, 0.3787, 0.7414], ["La", 0.4607, 0.2762, 0.5862], ["O", 0.1809, 0.3412, 0.5583], ["O", 0.7977, 0.4115, 0.9049], ["Ca", 0.6002, 0.9758, 0.6384], ["O", 0.5453, 0.7419, 0.7085], ["O", 0.5216, 0.0231, 0.5572], ["Ca", 0.9392, 0.6303, 0.8861], ["O", 0.6913, 0.2279, 0.8581], ["La", 0.9549, 0.9936, 0.6443], ["O", 0.6605, 0.8343, 0.5593], ["La", 0.5982, 0.6359, 0.6761], ["O", 0.4904, 0.4431, 0.6175], ["O", 0.1185, 0.4436, 0.61], ["O", 0.8493, 0.1734, 0.9676], ["La", 0.3698, 0.8656, 0.5863], ["O", 0.5026, 0.4989, 0.5605], ["Ca", 0.7171, 0.2238, 0.7494], ["O", 0.9722, 0.5125, 0.9685], ["O", 0.1987, 0.0906, 0.7165], ["O", 0.5067, 0.141, 0.9098], ["O", 0.8986, 0.7733, 0.9146], ["O", 0.1387, 0.7389, 0.6112], ["Ca", 0.0477, 0.7169, 0.8175], ["O", 0.4657, 0.5259, 0.9095], ["Ca", 0.9201, 0.3262, 0.8821], ["La", 0.9815, 0.5504, 0.5847], ["O", 0.128, 0.454, 0.9032], ["O", 0.6882, 0.1788, 0.6644], ["O", 0.8297, 0.1098, 0.6175], ["La", 0.6716, 0.9898, 0.6999], ["O", 0.1033, 0.2336, 0.7621], ["Ca", 0.7074, 0.1721, 0.5862], ["O", 0.9899, 0.9993, 0.5597], ["O", 0.8808, 0.7894, 0.6161], ["O", 0.1662, 0.6756, 0.7862], ["O", 0.1647, 0.8267, 0.9679], ["O", 0.7596, 0.5277, 0.6765], ["Ca", 0.6904, 0.7047, 0.8951], ["O", 0.6642, 0.3633, 0.9695], ["O", 0.7285, 0.5751, 0.8668], ["O", 0.3571, 0.5332, 0.6679], ["O", 0.9871, 0.785, 0.7539], ["Ca", 0.8119, 0.5531, 0.7674], ["La", 0.2681, 0.6464, 0.6401], ["Ca", 0.815, 0.3924, 0.8243], ["O", 0.4714, 0.751, 0.6103], ["Ca", 0.1275, 0.4837, 0.946], ["O", 0.064, 0.5485, 0.6664], ["La", 0.1076, 0.4437, 0.7729], ["Ca", 0.939, 0.7343, 0.9539], ["La", 0.9259, 0.3137, 0.6462], ["Ca", 0.2913, 0.3113, 0.6474], ["Ca", 0.6427, 0.3063, 0.6978]]}, "structure_after_r2scan": {"lattice_angstrom": [[9.228, 5.328, 0.0], [-9.228, 5.328, 0.0], [0.0, 0.0, 51.991]], "sites_fractional": [["Si", 0.0013, 0.5005, 0.5188], ["Si", 0.163, 0.8322, 0.527], ["Si", 0.9968, 0.9985, 0.5283], ["Si", 0.1677, 0.3316, 0.5273], ["Si", 0.3318, 0.6629, 0.5276], ["Si", 0.3248, 0.1604, 0.5269], ["Si", 0.499, 0.4974, 0.5287], ["Si", 0.665, 0.8375, 0.5291], ["Si", 0.4964, 0.9999, 0.5266], ["Si", 0.6682, 0.3304, 0.5282], ["Si", 0.8339, 0.669, 0.5298], ["Si", 0.8363, 0.1709, 0.528], ["C", 0.1681, 0.6677, 0.5144], ["C", 0.3296, 0.9974, 0.5145], ["C", 0.1625, 0.1646, 0.5147], ["C", 0.3343, 0.4986, 0.5154], ["C", 0.4973, 0.8321, 0.5155], ["C", 0.4996, 0.3306, 0.5164], ["C", 0.6663, 0.6676, 0.517], ["C", 0.832, 0.0019, 0.5159], ["C", 0.6674, 0.1663, 0.5153], ["C", 0.8325, 0.5009, 0.5158], ["C", 0.9972, 0.832, 0.5155], ["C", 0.0017, 0.3336, 0.5143], ["Si", 0.1679, 0.6677, 0.4778], ["Si", 0.3322, 0.9996, 0.4787], ["Si", 0.1659, 0.166, 0.4789], ["Si", 0.3344, 0.4997, 0.4791], ["Si", 0.5, 0.8328, 0.4792], ["Si", 0.4996, 0.3324, 0.4795], ["Si", 0.6669, 0.6676, 0.4799], ["Si", 0.8325, 0.9999, 0.4794], ["Si", 0.6663, 0.166, 0.479], ["Si", 0.8323, 0.5004, 0.4783], ["Si", 0.999, 0.8336, 0.4792], ["Si", 0.0003, 0.3323, 0.4778], ["C", 0.1667, 0.5, 0.4667], ["C", 0.3333, 0.8333, 0.4667], ["C", 0.1667, 1.0, 0.4667], ["C", 0.3333, 0.3333, 0.4667], ["C", 0.5, 0.6667, 0.4667], ["C", 0.5, 0.1667, 0.4667], ["C", 0.6667, 0.5, 0.4667], ["C", 0.8333, 0.8333, 0.4667], ["C", 0.6667, 1.0, 0.4667], ["C", 0.8333, 0.3333, 0.4667], ["C", 0.0, 0.6667, 0.4667], ["C", 0.0, 0.1667, 0.4667], ["Si", 0.1667, 0.5, 0.4302], ["Si", 0.3333, 0.8333, 0.4302], ["Si", 0.1667, 1.0, 0.4302], ["Si", 0.3333, 0.3333, 0.4302], ["Si", 0.5, 0.6667, 0.4302], ["Si", 0.5, 0.1667, 0.4302], ["Si", 0.6667, 0.5, 0.4302], ["Si", 0.8333, 0.8333, 0.4302], ["Si", 0.6667, 1.0, 0.4302], ["Si", 0.8333, 0.3333, 0.4302], ["Si", 0.0, 0.6667, 0.4302], ["Si", 0.0, 0.1667, 0.4302], ["C", 0.1667, 0.6667, 0.4181], ["C", 0.3333, 0.0, 0.4181], ["C", 0.1667, 0.1667, 0.4181], ["C", 0.3333, 0.5, 0.4181], ["C", 0.5, 0.8333, 0.4181], ["C", 0.5, 0.3333, 0.4181], ["C", 0.6667, 0.6667, 0.4181], ["C", 0.8333, 0.0, 0.4181], ["C", 0.6667, 0.1667, 0.4181], ["C", 0.8333, 0.5, 0.4181], ["C", 0.0, 0.8333, 0.4181], ["C", 0.0, 0.3333, 0.4181], ["Si", 0.1667, 0.6667, 0.3818], ["Si", 0.3333, 0.0, 0.3818], ["Si", 0.1667, 0.1667, 0.3818], ["Si", 0.3333, 0.5, 0.3818], ["Si", 0.5, 0.8333, 0.3818], ["Si", 0.5, 0.3333, 0.3818], ["Si", 0.6667, 0.6667, 0.3818], ["Si", 0.8333, 0.0, 0.3818], ["Si", 0.6667, 0.1667, 0.3818], ["Si", 0.8333, 0.5, 0.3818], ["Si", 0.0, 0.8333, 0.3818], ["Si", 0.0, 0.3333, 0.3818], ["C", 1.0, 0.5, 0.3698], ["C", 0.1667, 0.8333, 0.3698], ["C", 0.0, 0.0, 0.3698], ["C", 0.1667, 0.3333, 0.3698], ["C", 0.3333, 0.6667, 0.3698], ["C", 0.3333, 0.1667, 0.3698], ["C", 0.5, 0.5, 0.3698], ["C", 0.6667, 0.8333, 0.3698], ["C", 0.5, 1.0, 0.3698], ["C", 0.6667, 0.3333, 0.3698], ["C", 0.8333, 0.6667, 0.3698], ["C", 0.8333, 0.1667, 0.3698], ["Si", 1.0, 0.5, 0.3334], ["Si", 0.1667, 0.8333, 0.3334], ["Si", 0.0, 0.0, 0.3334], ["Si", 0.1667, 0.3333, 0.3334], ["Si", 0.3333, 0.6667, 0.3334], ["Si", 0.3333, 0.1667, 0.3334], ["Si", 0.5, 0.5, 0.3334], ["Si", 0.6667, 0.8333, 0.3334], ["Si", 0.5, 1.0, 0.3334], ["Si", 0.6667, 0.3333, 0.3334], ["Si", 0.8333, 0.6667, 0.3334], ["Si", 0.8333, 0.1667, 0.3334], ["C", 0.1667, 0.6667, 0.3213], ["C", 0.3333, 0.0, 0.3213], ["C", 0.1667, 0.1667, 0.3213], ["C", 0.3333, 0.5, 0.3213], ["C", 0.5, 0.8333, 0.3213], ["C", 0.5, 0.3333, 0.3213], ["C", 0.6667, 0.6667, 0.3213], ["C", 0.8333, 0.0, 0.3213], ["C", 0.6667, 0.1667, 0.3213], ["C", 0.8333, 0.5, 0.3213], ["C", 0.0, 0.8333, 0.3213], ["C", 0.0, 0.3333, 0.3213], ["H", 0.1667, 0.6667, 0.3007], ["H", 0.3333, 0.0, 0.3007], ["H", 0.1667, 0.1667, 0.3007], ["H", 0.3333, 0.5, 0.3007], ["H", 0.5, 0.8333, 0.3007], ["H", 0.5, 0.3333, 0.3007], ["H", 0.6667, 0.6667, 0.3007], ["H", 0.8333, 0.0, 0.3007], ["H", 0.6667, 0.1667, 0.3007], ["H", 0.8333, 0.5, 0.3007], ["H", 0.0, 0.8333, 0.3007], ["H", 0.0, 0.3333, 0.3007], ["Si", 0.9958, 0.5032, 0.9994], ["Si", 0.1698, 0.831, 0.9993], ["Si", 0.001, 0.9978, 0.9989], ["Si", 0.1693, 0.3328, 0.9983], ["Si", 0.3283, 0.664, 0.9996], ["Si", 0.333, 0.1625, 0.9983], ["Si", 0.4988, 0.503, 0.9997], ["Si", 0.6727, 0.8391, 0.9986], ["Si", 0.5053, 0.0024, 0.9983], ["Si", 0.6615, 0.3383, 0.0], ["Si", 0.8314, 0.6658, 0.0095], ["Si", 0.8381, 0.1711, 0.9991], ["C", 0.1643, 0.6656, 0.0123], ["C", 0.3356, 0.9987, 0.0112], ["C", 0.1667, 0.1646, 0.0109], ["C", 0.3323, 0.5, 0.0121], ["C", 0.5015, 0.833, 0.0106], ["C", 0.4953, 0.3337, 0.0119], ["C", 0.6662, 0.6698, 0.0123], ["C", 0.8364, 0.003, 0.0115], ["C", 0.6693, 0.1712, 0.011], ["C", 0.8304, 0.4986, 0.0135], ["C", 0.0019, 0.8325, 0.0123], ["C", 0.003, 0.3375, 0.0109], ["Si", 0.1668, 0.6663, 0.0482], ["Si", 0.3343, 0.9996, 0.0477], ["Si", 0.1667, 0.1669, 0.0476], ["Si", 0.3323, 0.4991, 0.048], ["Si", 0.5004, 0.8337, 0.0475], ["Si", 0.4978, 0.3324, 0.048], ["Si", 0.6652, 0.6672, 0.0493], ["Si", 0.8338, 0.0013, 0.0479], ["Si", 0.6666, 0.167, 0.0477], ["Si", 0.833, 0.4985, 0.0497], ["Si", 0.0015, 0.8341, 0.0493], ["Si", 0.0014, 0.3343, 0.0477], ["C", 0.1667, 0.5, 0.0604], ["C", 0.3333, 0.8333, 0.0604], ["C", 0.1667, 1.0, 0.0604], ["C", 0.3333, 0.3333, 0.0604], ["C", 0.5, 0.6667, 0.0604], ["C", 0.5, 0.1667, 0.0604], ["C", 0.6667, 0.5, 0.0604], ["C", 0.8333, 0.8333, 0.0604], ["C", 0.6667, 1.0, 0.0604], ["C", 0.8333, 0.3333, 0.0604], ["C", 0.0, 0.6667, 0.0604], ["C", 0.0, 0.1667, 0.0604], ["Si", 0.1667, 0.5, 0.0969], ["Si", 0.3333, 0.8333, 0.0969], ["Si", 0.1667, 1.0, 0.0969], ["Si", 0.3333, 0.3333, 0.0969], ["Si", 0.5, 0.6667, 0.0969], ["Si", 0.5, 0.1667, 0.0969], ["Si", 0.6667, 0.5, 0.0969], ["Si", 0.8333, 0.8333, 0.0969], ["Si", 0.6667, 1.0, 0.0969], ["Si", 0.8333, 0.3333, 0.0969], ["Si", 0.0, 0.6667, 0.0969], ["Si", 0.0, 0.1667, 0.0969], ["C", 0.1667, 0.6667, 0.109], ["C", 0.3333, 0.0, 0.109], ["C", 0.1667, 0.1667, 0.109], ["C", 0.3333, 0.5, 0.109], ["C", 0.5, 0.8333, 0.109], ["C", 0.5, 0.3333, 0.109], ["C", 0.6667, 0.6667, 0.109], ["C", 0.8333, 0.0, 0.109], ["C", 0.6667, 0.1667, 0.109], ["C", 0.8333, 0.5, 0.109], ["C", 0.0, 0.8333, 0.109], ["C", 0.0, 0.3333, 0.109], ["Si", 0.1667, 0.6667, 0.1453], ["Si", 0.3333, 0.0, 0.1453], ["Si", 0.1667, 0.1667, 0.1453], ["Si", 0.3333, 0.5, 0.1453], ["Si", 0.5, 0.8333, 0.1453], ["Si", 0.5, 0.3333, 0.1453], ["Si", 0.6667, 0.6667, 0.1453], ["Si", 0.8333, 0.0, 0.1453], ["Si", 0.6667, 0.1667, 0.1453], ["Si", 0.8333, 0.5, 0.1453], ["Si", 0.0, 0.8333, 0.1453], ["Si", 0.0, 0.3333, 0.1453], ["C", 1.0, 0.5, 0.1573], ["C", 0.1667, 0.8333, 0.1573], ["C", 0.0, 0.0, 0.1573], ["C", 0.1667, 0.3333, 0.1573], ["C", 0.3333, 0.6667, 0.1573], ["C", 0.3333, 0.1667, 0.1573], ["C", 0.5, 0.5, 0.1573], ["C", 0.6667, 0.8333, 0.1573], ["C", 0.5, 1.0, 0.1573], ["C", 0.6667, 0.3333, 0.1573], ["C", 0.8333, 0.6667, 0.1573], ["C", 0.8333, 0.1667, 0.1573], ["Si", 1.0, 0.5, 0.1937], ["Si", 0.1667, 0.8333, 0.1937], ["Si", 0.0, 0.0, 0.1937], ["Si", 0.1667, 0.3333, 0.1937], ["Si", 0.3333, 0.6667, 0.1937], ["Si", 0.3333, 0.1667, 0.1937], ["Si", 0.5, 0.5, 0.1937], ["Si", 0.6667, 0.8333, 0.1937], ["Si", 0.5, 1.0, 0.1937], ["Si", 0.6667, 0.3333, 0.1937], ["Si", 0.8333, 0.6667, 0.1937], ["Si", 0.8333, 0.1667, 0.1937], ["C", 0.1667, 0.6667, 0.2058], ["C", 0.3333, 0.0, 0.2058], ["C", 0.1667, 0.1667, 0.2058], ["C", 0.3333, 0.5, 0.2058], ["C", 0.5, 0.8333, 0.2058], ["C", 0.5, 0.3333, 0.2058], ["C", 0.6667, 0.6667, 0.2058], ["C", 0.8333, 0.0, 0.2058], ["C", 0.6667, 0.1667, 0.2058], ["C", 0.8333, 0.5, 0.2058], ["C", 0.0, 0.8333, 0.2058], ["C", 0.0, 0.3333, 0.2058], ["H", 0.1667, 0.6667, 0.2264], ["H", 0.3333, 0.0, 0.2264], ["H", 0.1667, 0.1667, 0.2264], ["H", 0.3333, 0.5, 0.2264], ["H", 0.5, 0.8333, 0.2264], ["H", 0.5, 0.3333, 0.2264], ["H", 0.6667, 0.6667, 0.2264], ["H", 0.8333, 0.0, 0.2264], ["H", 0.6667, 0.1667, 0.2264], ["H", 0.8333, 0.5, 0.2264], ["H", 0.0, 0.8333, 0.2264], ["H", 0.0, 0.3333, 0.2264], ["La", 0.5767, 0.9822, 0.884], ["Ca", 0.0134, 0.1598, 0.5871], ["O", 0.687, 0.3371, 0.5597], ["O", 0.3382, 0.1549, 0.967], ["O", 0.6885, 0.8412, 0.9672], ["O", 0.9597, 0.5064, 0.8486], ["O", 0.114, 0.7103, 0.7127], ["O", 0.3154, 0.6535, 0.5587], ["La", 0.2027, 0.8003, 0.752], ["La", 0.249, 0.934, 0.6853], ["O", 0.7843, 0.2146, 0.7184], ["Ca", 0.3078, 0.1709, 0.7486], ["O", 0.733, 0.5221, 0.8085], ["Ca", 0.3054, 0.4779, 0.586], ["O", 0.9165, 0.8373, 0.8143], ["O", 0.3521, 0.7961, 0.6685], ["Ca", 0.3717, 0.3437, 0.9452], ["O", 0.4887, 0.0595, 0.6115], ["O", 0.8284, 0.9446, 0.7265], ["La", 0.0134, 0.1696, 0.715], ["O", 0.5066, 0.5262, 0.9689], ["La", 0.3308, 0.5941, 0.8846], ["Ca", 0.5595, 0.2387, 0.6421], ["La", 0.5786, 0.3299, 0.8828], ["O", 0.7794, 0.0931, 0.9075], ["O", 0.204, 0.9807, 0.7756], ["O", 0.5196, 0.0115, 0.9669], ["Ca", 0.7094, 0.6828, 0.8318], ["O", 0.1562, 0.8141, 0.558], ["O", 0.443, 0.987, 0.726], ["Ca", 0.8684, 0.0174, 0.9426], ["O", 0.9952, 0.9679, 0.9683], ["O", 0.3876, 0.1872, 0.672], ["O", 0.1791, 0.3341, 0.9667], ["O", 0.0133, 0.1603, 0.6695], ["O", 0.7812, 0.3761, 0.6189], ["O", 0.0939, 0.4271, 0.7276], ["O", 0.5701, 0.7715, 0.8658], ["La", 0.7043, 0.234, 0.9414], ["La", 0.6449, 0.681, 0.5907], ["Ca", 0.337, 0.9681, 0.9426], ["O", 0.836, 0.6615, 0.5613], ["O", 0.4032, 0.7878, 0.9104], ["La", 0.9758, 0.9431, 0.7741], ["O", 0.0047, 0.8175, 0.6709], ["Ca", 0.9307, 0.8003, 0.7134], ["O", 0.306, 0.1456, 0.5578], ["O", 0.3102, 0.6551, 0.9685], ["O", 0.6707, 0.8231, 0.6667], ["O", 0.81, 0.3158, 0.7814], ["Ca", 0.2617, 0.5998, 0.7004], ["Ca", 0.4926, 0.7031, 0.9454], ["O", 0.8576, 0.2005, 0.559], ["Ca", 0.022, 0.8531, 0.5877], ["Ca", 0.8951, 0.602, 0.6473], ["O", 0.1032, 0.0618, 0.6169], ["Ca", 0.9262, 0.4704, 0.7053], ["O", 0.5584, 0.308, 0.7439], ["La", 0.4783, 0.2582, 0.5851], ["O", 0.1591, 0.3292, 0.5581], ["O", 0.7846, 0.4017, 0.9046], ["Ca", 0.5577, 0.9174, 0.6408], ["O", 0.4936, 0.6763, 0.7106], ["O", 0.4911, 0.0061, 0.5577], ["Ca", 0.9261, 0.6179, 0.885], ["O", 0.6601, 0.2032, 0.859], ["La", 0.9123, 0.9348, 0.6453], ["O", 0.6607, 0.8476, 0.5605], ["La", 0.5526, 0.5787, 0.6774], ["O", 0.4389, 0.3901, 0.6157], ["O", 0.0787, 0.3848, 0.6109], ["O", 0.8478, 0.175, 0.9675], ["La", 0.3298, 0.8343, 0.5872], ["O", 0.4949, 0.4898, 0.5605], ["Ca", 0.6414, 0.1592, 0.7523], ["O", 0.9707, 0.5107, 0.9686], ["O", 0.1391, 0.0156, 0.7201], ["O", 0.4942, 0.1337, 0.9111], ["O", 0.895, 0.7635, 0.9141], ["O", 0.0917, 0.6765, 0.6096], ["Ca", 0.9925, 0.6699, 0.8117], ["O", 0.4565, 0.5208, 0.9105], ["Ca", 0.9054, 0.3179, 0.8811], ["La", 0.9313, 0.473, 0.5854], ["O", 0.1114, 0.4585, 0.9022], ["O", 0.6462, 0.123, 0.6666], ["O", 0.7925, 0.0456, 0.6184], ["La", 0.62, 0.9267, 0.704], ["O", 0.1042, 0.201, 0.7614], ["Ca", 0.6767, 0.0776, 0.5845], ["O", 0.9885, 0.99, 0.5592], ["O", 0.8261, 0.7264, 0.6178], ["O", 0.1324, 0.6227, 0.784], ["O", 0.1583, 0.8235, 0.9682], ["O", 0.7223, 0.4801, 0.6829], ["Ca", 0.6848, 0.7039, 0.8959], ["O", 0.6624, 0.3638, 0.9693], ["O", 0.7112, 0.5684, 0.8681], ["O", 0.3128, 0.4766, 0.6675], ["O", 0.9272, 0.7198, 0.7557], ["Ca", 0.736, 0.4924, 0.7669], ["La", 0.2233, 0.5932, 0.6399], ["Ca", 0.7681, 0.3503, 0.8237], ["O", 0.4367, 0.713, 0.6111], ["Ca", 0.124, 0.4831, 0.9457], ["O", 0.0164, 0.4888, 0.6662], ["La", 0.0503, 0.3903, 0.7697], ["Ca", 0.9343, 0.7309, 0.9539], ["La", 0.8838, 0.2534, 0.6468], ["Ca", 0.2488, 0.255, 0.6465], ["Ca", 0.5848, 0.2463, 0.7003]]}, "definitions": "The barrier for holes is the channel's valence edge less the insulator's, and that for electrons is the insulator's conduction edge less the channel's. By our own rule, the glass's valence edge passes over one filled level for every 20 anions, which in oxides usually puts it 0.2 to 0.7 eV under the highest, and with nitrogen can put it further. Its conduction edge passes over up to as many empty levels that are spread over fewer than ten atoms.", "run_times": ["r²SCAN and HSE06 on the channel's crystal (8 atoms): 8 s on 16 vCPUs (Intel Xeon).", "melt, quench and vibrations of the glass with PET-MAD, 6 runs (99 atoms): 1,885 to 1,964 s each on 4 vCPUs (AMD EPYC).", "r²SCAN relaxation of the glass in the DFT code, 6 runs (99 atoms): 185 to 927 s each on 16 vCPUs (AMD EPYC, Intel Xeon).", "levels of the glass in the DFT code, once with HSE06 and twice with dielectric-dependent PBE0, 6 runs (99 atoms): 221 to 698 s each on 16 vCPUs (AMD EPYC).", "melt and quench of the insulator on the channel with PET-MAD, 10 runs (279 atoms): 1,130 to 1,645 s each on 16 vCPUs (AMD EPYC, Intel Xeon).", "r²SCAN relaxation of the stack in the DFT code, 10 runs (375 atoms): 328 to 1,493 s each on 16 vCPUs (Intel Xeon)."]}